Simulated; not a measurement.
{"formula": "Ba2GeP2", "space_group": "P2_1/c", "property": "band gap", "method": {"name": "HSE06, without phonons or spin–orbit coupling, but for the values that name the coupling", "program": "dft"}, "notes": ["HSE06's band edges were sought on its k-mesh, at points where the ground state's bands lie at or near their edges, and where its own levels pointed to a narrower gap. So a place that symmetry doesn't fix is usually taken from those bands, and is only rough.", "Coordinates of k are in the reciprocal axes of the conventional cell."], "structure": {"cell": {"a": 8.56, "b": 9.533, "c": 7.495, "beta": 105.97}, "sites": [["Ba", "4e", 0.0075, 0.1428, 0.261], ["Ba", "4e", 0.4805, 0.6628, 0.0994], ["Ge", "4e", 0.357, 0.0296, 0.9738], ["P", "4e", 0.2368, 0.5989, 0.6581], ["P", "4e", 0.2447, 0.096, 0.6727]], "relaxed_in": "r²SCAN+rVV10", "starting_structure": "a calculated one from the Materials Project"}, "values": {"band_gap_eV": 0.94, "gap_type": "indirect", "valence_top_at": "Γ", "conduction_bottom_at": "near k = (0.18, 0, −0.37)", "least_direct_gap_eV": 1.18, "least_direct_gap_at": "near k = (0.13, 0, −0.29)", "band_gap_with_spin_orbit_eV": 0.94}, "ground_state": {"method": "r²SCAN+rVV10", "program": "dft", "energy_above_hull_meV_per_atom": 0, "band_gap_eV": 0.67, "magnetic_order": "none"}, "notes_on_the_results": {"notes": ["Spin–orbit coupling doesn't change the gap in r²SCAN on this structure, and so is taken not to change HSE06's."], "on_the_method": {"known_error": "In our tests on 27 semiconductors to which it gave under 1 eV, HSE06 missed the measured gap by 0.2 eV on average."}}, "run_times": {"this_property": ["HSE06 single point with band energies (20 atoms, 36 k-points, bands at 2 k-points): 2.3 min on 32 vCPUs (AMD EPYC).", "r²SCAN single point (20 atoms, 20 k-points): 16 s on 4 vCPUs (AMD EPYC).", "r²SCAN single point (20 atoms, 72 k-points): 13 s on 16 vCPUs (AMD EPYC).", "r²SCAN single point with band energies, 4 runs (20 atoms, 40 k-points): from 23 s (bands at 60 k-points) to 29 s (bands at 48 k-points) on 16 vCPUs (AMD EPYC), summing to 1.8 min.", "r²SCAN+SOC single point with band energies (20 atoms, 36 k-points, with a search for the band edges): 20 min on 16 vCPUs (AMD EPYC).", "Together these used 7.0 vCPU-hours.", "Of these, the runs added for a study of the band edges with spin–orbit coupling used 5.8 vCPU-hours."]}}